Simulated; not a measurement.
{"formula": "ZnTe", "space_group": "F-43m", "property": "core-level shift in X-ray photoemission", "of": {"line": "Te 3d", "reference": "NiTe₂, in space group 164"}, "method": {"name": "r²SCAN without spin–orbit coupling, with a core electron taken out of one atom in a supercell of 32 atoms, and the valence electrons relaxed (ΔSCF). Our own script subtracts the reference crystal's result", "program": "VASP 6.6.1, with our DFT code and pydefect 0.10.1 for a charged supercell's images", "known_error": "In our tests on 31 lines of mostly covalent crystals with a gap and no oxygen or halogen, it missed the measured shifts by 0.3 eV on average, usually too high, and by about 0.9 in diamond, AlN and ZnS, while in ionic oxides most shifts were about 1 eV too high."}, "notes": ["The hole leaves the supercell charged. The screening part includes a correction of +0.28 eV for its periodic images, with the electrons' permittivity of 7.8 that our DFT code gives in r²SCAN.", "Counted from the valence band's top, as the known error's measurements of such crystals are too, a shift tells as much of that top as of the atom's charge. Counted from the Fermi level, as most spectra are, the line would lie higher by up to that top's real distance from the conduction band. The top is r²SCAN's, whose error differs between kinds of state, so a small shift between two crystals with unlike tops may be the functional's.", "If the valence band's top is mainly of the p states of Te, spin–orbit coupling would raise it, and the shift with it, by tenths of an eV.", "A positive shift is a higher binding energy than the reference's. The initial-state part is from the level's depth in the ground state, and the screening part is positive where the hole is screened less well than in the reference. Satellites, vibrations and surfaces are left out.", "The level's depth is from the crystal's own cell, and the screening part from two runs of the supercell with the same settings, with the hole and without. There the hole's atom is a species of its own, and the others may have softer PAW files.", "The reference was calculated at its measured structure.", "The remaining notes are on the crystal's structure and ground state.", "The gap in r²SCAN+rVV10 is typically 20 to 30% too narrow, by our tests.", "With spin–orbit coupling a gap in r²SCAN+rVV10 is usually too narrow, so it needn't be nearer the real one than the gap without."], "values": {"binding_energy_from_the_valence_band_top_eV": 572.35, "binding_energy_shift_eV": -0.27, "initial_state_part_eV": -1.28, "screening_part_eV": 1.01, "counted_from": "the valence band's top", "reference_counted_from": "the Fermi level"}, "structure": {"cell": {"a": 6.082}, "sites": [["Zn", "4a", 0, 0, 0], ["Te", "4c", 0.25, 0.25, 0.25]], "relaxed_in": "r²SCAN+rVV10", "starting_structure": "a calculated one from the Materials Project"}, "ground_state": {"method": "r²SCAN+rVV10", "program": "our DFT code", "energy_above_hull_meV_per_atom": 0, "magnetic_order": "none"}, "notes_on_the_results": {"notes": ["The remaining notes are on the crystal's structure and ground state.", "The crystal's relaxation began in space group P3_1 with 6 atoms in the primitive cell, and ended within 0.03 Å of the higher symmetry of space group F-43m."]}, "run_times": {"this_property": ["Our DFT code, r²SCAN DFPT permittivity and Born charges with their ground state (2 atoms, 7×7×7 k-mesh, 7×7×7 k-mesh for the density and further k-points of its own for the field's response): 9 s on 4 vCPUs (AMD EPYC).", "pydefect, image-charge correction: 1 s on 4 vCPUs (Intel Xeon).", "Its runs, timed or not, include those on its reference."]}}